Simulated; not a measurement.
{"formula": "NbV3Mo6", "space_group": "P-1", "property": "orbital make-up of the electronic states", "method": {"name": "r²SCAN, with Löwdin's projections of the states", "program": "our DFT code", "known_error": "In our tests on 61 crystals, our DFT code and VASP agreed within 0.05 eV on a centre and 1 point on a share nine times in ten, but another choice of orbitals often changes a share by 10 to 60% of itself, and typically moves a centre by 0.1 eV, or by 0.3 for an early metal's d and 0.7 for a metal's p."}, "notes": ["Our DFT code projects the states on free atoms' orbitals, made orthogonal by Löwdin's method, and our own script averages over energy, so counts and shares are approximate.", "A shell's centre is the mean energy of the middle 80% of its filled states, over all its element's atoms, and its marks are the means around their 10% and 90% points. Its count includes its share of the bonds, so a formally empty shell has one too.", "Energies are from the Fermi level, and states are counted down to −17 eV. A shell may have gaps between its marks, so its centre is a mean and needn't be a level. Weight in a distant band can pull a mark far out, and the centre too.", "Densities of states are of both spins, and are converged to about 5%, except beside narrow peaks and in dips. Those at the Fermi level are averaged over about 0.1 eV, so beside a steep edge they take in its tail.", "The rest of the states lies in shells that aren't named, such as most elements' outer s, or in no orbital, as between the atoms. Most metals' empty p shells aren't projected on, so their neighbours' counts and shares take in part of that weight."], "structure": {"cell": {"a": 2.724, "b": 8.77, "c": 12.675, "alpha": 89.74, "beta": 85.81, "gamma": 89.8}, "sites": [["Nb", "2i", 0.1449, 0.1309, 0.0527], ["V", "2i", 0.255, 0.3758, 0.7474], ["V", "2i", 0.3473, 0.1244, 0.4504], ["V", "2i", 0.4408, 0.3828, 0.1534], ["Mo", "2i", 0.0432, 0.378, 0.3499], ["Mo", "2i", 0.048, 0.8759, 0.3549], ["Mo", "2i", 0.1491, 0.6193, 0.0538], ["Mo", "2i", 0.2559, 0.8706, 0.7444], ["Mo", "2i", 0.3455, 0.6275, 0.4505], ["Mo", "2i", 0.4439, 0.87, 0.1563]], "relaxed_in": "r²SCAN", "starting_structure": "a calculated one from the Alexandria database"}, "values": {"filled_shells": {"Nb 4d": {"electrons_per_atom": 4.3, "centre_eV": -2.14, "lower_mark_eV": -4.0, "upper_mark_eV": -0.6}, "V 3d": {"electrons_per_atom": 3.9, "centre_eV": -1.55, "lower_mark_eV": -3.5, "upper_mark_eV": -0.4}, "Mo 4d": {"electrons_per_atom": 5.2, "centre_eV": -2.5, "lower_mark_eV": -4.2, "upper_mark_eV": -0.8}}, "states_at_the_fermi_level_per_eV_per_atom": 0.59, "mean_states_per_eV_per_atom_in_ranges_from_the_fermi_level": {"−1.5 to 0 eV": 1.18, "−0.3 to 0 eV": 0.73, "0 to 0.3 eV": 0.53, "0 to 1.5 eV": 0.69}, "shares_at_the_fermi_level_percent": {"Mo 4d": 38, "V 3d": 37, "Nb 4d": 8, "the rest": 18}, "states_at_the_fermi_level_per_eV_per_atom_of_its_element": {"Nb 4d": 0.45, "V 3d": 0.72, "Mo 4d": 0.37}}, "ground_state": {"method": "r²SCAN", "program": "our DFT code", "energy_above_hull_meV_per_atom": 45, "magnetic_order": "none"}, "notes_on_the_results": {"notes": ["Within 1.5 eV of the Fermi level the density of states, per eV and atom and averaged over about 0.1 eV, is highest (1.42) at −1.05 eV. Within 1.5 eV of the Fermi level it is lowest (0.51) at +0.40 eV."]}, "run_times": {"this_property": ["Our DFT code, r²SCAN single point with density of states (20 atoms, 156 k-points, 1,152-point k-mesh for the density of states): 5.1 min on 16 vCPUs (Intel Xeon)."]}}